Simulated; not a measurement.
{"formula": "ScMo2", "space_group": "Fd-3m", "property": "Bader charges", "method": {"name": "r²SCAN, with Bader's analysis of the density", "program": "our DFT code", "known_error": "In our tests on over 100 crystals, our DFT code's and VASP's mean charges of an element differed by 0.01 e in the median, and by about 0.3 e at most, in perchlorates, where our DFT code's match a calculation with all the electrons."}, "notes": ["A Bader charge is not an oxidation state: in a salt it's usually smaller, and in an alloy it also counts how the atoms share the space.", "Our own script averages the atoms' charges, and gives any maximum of the density on a bond between two like atoms of a non-metal or metalloid to those atoms.", "Electrons between the atoms, as in an electride, count as an atom's unless the density has a maximum there."], "values": {"mean_charges_e": {"Sc": 1.51, "Mo": -0.75}, "mean_basin_volumes_Å3": {"Sc": 11.4, "Mo": 21.5}}, "structure": {"origin_choice": 2, "cell": {"a": 7.575}, "sites": [["Sc", "8a", 0.125, 0.125, 0.125], ["Mo", "16d", 0.5, 0.5, 0.5]], "relaxed_in": "r²SCAN", "starting_structure": "a calculated one from the Open Quantum Materials Database"}, "ground_state": {"method": "r²SCAN", "program": "our DFT code", "energy_above_hull_meV_per_atom": 22, "magnetic_order": "none"}, "run_times": {"this_property": ["Our DFT code, r²SCAN single point with Bader charges (6 atoms, 9×9×9 k-mesh): 7 s on 4 vCPUs (Intel Xeon)."]}}